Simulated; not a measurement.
{"formula": "FePd9Al2", "space_group": "P4/mmm", "property": "electric field gradients and quadrupole couplings", "method": {"name": "r²SCAN", "program": "our DFT code", "known_error": "In our tests on 74 crystals, none a known magnet or with a U, 83 quadrupole couplings lay typically 10% from the measured ones, but small ones can be far off, and in four salts with nearly degenerate d orbitals Fe's Mössbauer splittings were mostly 1.6 to 3 times too large."}, "notes": ["The gradients are for atoms at rest. Vzz is the tensor's principal value of largest size. A coupling is the size of eQVzz/h, for the isotope's tabulated quadrupole moment Q (Stone, IAEA, INDC(NDS)-0833, 2021). A site's number counts its element's sites in the structure's order.", "The gradients are those of the magnetic state, whose order, uneven filling of the orbitals or slight distortion can give a site a gradient or an asymmetry that the structure's symmetry forbids. Where it makes a site's atoms differ, the largest is given. An NQR line leaves out the hyperfine field of that order, which would split it.", "The remaining notes are on the crystal's structure and ground state.", "r²SCAN puts the magnetic metals Cr, Fe and Co too low in energy beside many of their compounds, so one that has been made can seem unstable, most of all where that element is among its competing phases.", "r²SCAN can give a metal moments that are too large, or that the real one lacks, and can choose the wrong order."], "caution": "Some of these results are doubtful; see the notes after them.", "structure": {"cell": {"a": 3.88, "c": 11.532}, "sites": [["Fe", "1a", 0, 0, 0], ["Pd", "1c", 0.5, 0.5, 0], ["Pd", "2e", 0, 0.5, 0.5], ["Pd", "2h", 0.5, 0.5, 0.3327], ["Pd", "4i", 0, 0.5, 0.1656], ["Al", "2g", 0, 0, 0.3341]], "relaxed_in": "r²SCAN", "starting_structure": "a calculated one, made by putting other elements into a structure from the Materials Project or the Crystallography Open Database and relaxing it with the learned potential PET-OMat"}, "values": {"sites": {"Fe": {"Vzz_1e21_V_per_m2": 0.07, "asymmetry": 0.0}, "Pd1": {"Vzz_1e21_V_per_m2": -2.58, "asymmetry": 0.0, "isotope": "105Pd", "quadrupole_coupling_size_MHz": 41.2, "highest_NQR_line_MHz": 12.4}, "Pd2": {"Vzz_1e21_V_per_m2": -5.47, "asymmetry": 0.05, "isotope": "105Pd", "quadrupole_coupling_size_MHz": 87.3, "highest_NQR_line_MHz": 26.2}, "Pd3": {"Vzz_1e21_V_per_m2": -4.5, "asymmetry": 0.0, "isotope": "105Pd", "quadrupole_coupling_size_MHz": 71.8, "highest_NQR_line_MHz": 21.5}, "Pd4": {"Vzz_1e21_V_per_m2": -3.66, "asymmetry": 0.16, "isotope": "105Pd", "quadrupole_coupling_size_MHz": 58.3, "highest_NQR_line_MHz": 17.4}, "Al": {"Vzz_1e21_V_per_m2": -0.07, "asymmetry": 0.0, "Vzz_axis": "along c", "isotope": "27Al", "quadrupole_coupling_size_MHz": 0.238, "highest_NQR_line_MHz": 0.071}}}, "ground_state": {"method": "r²SCAN", "program": "our DFT code", "energy_above_hull_meV_per_atom": 37, "magnetic_order": "antiferromagnetic"}, "notes_on_the_results": {"notes": ["By Löwdin's projections, Al's p orbital along the axis of Vzz holds 0.70 electrons, and the two across it 0.68 each on average. These counts move charge from anions to cations, so they compare only between sites with like neighbours, and to about 0.03 electron. In our tests an imbalance of under 0.2 electron followed the gradient poorly.", "The gradient at Pd1, Pd2, Pd3 and Pd4 is what is left of large parts that cancel. In our repeats of gradients over 0.3 × 10²¹ V/m² that passed our other checks, our DFT code's and VASP's sizes differed by over a quarter at 3 of 36 sites of Pd and 12 of 55 of Pt.", "At Fe, Pd1, Pd2, Pd3 and Pd4, a coarser mesh of k-points may change the gradient by up to a quarter, or by 0.04 × 10²¹ V/m² where it is small."]}, "run_times": {"this_property": ["Our DFT code, r²SCAN single point with electric field gradients, 2 runs (24 atoms, spin-polarised): 48 s (324 k-points) and 63 s (512 k-points) on 16 vCPUs (AMD EPYC).", "Our DFT code, r²SCAN single point (24 atoms, 324 k-points, spin-polarised): 56 s on 16 vCPUs (AMD EPYC).", "Together these used 45 vCPU-minutes."]}}